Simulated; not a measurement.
{"formula": "BaCaHfSnO6", "space_group": "F-43m", "property": "Bader charges", "method": {"name": "r²SCAN, with Bader's analysis of the density", "program": "our DFT code", "known_error": "In our tests on over 100 crystals, our DFT code's and VASP's mean charges of an element differed by 0.01 e in the median, and by about 0.3 e at most, in perchlorates, where our DFT code's match a calculation with all the electrons."}, "notes": ["A Bader charge is not an oxidation state: in a salt it's usually smaller, and in an alloy it also counts how the atoms share the space.", "Our own script averages the atoms' charges, and gives any maximum of the density on a bond between two like atoms of a non-metal or metalloid to those atoms.", "The values leave out spin–orbit coupling.", "The remaining notes are on the crystal's structure and ground state.", "The gap in r²SCAN is typically 20 to 30% too narrow, by our tests."], "structure": {"cell": {"a": 8.205}, "sites": [["Ba", "4a", 0, 0, 0], ["Ca", "4b", 0.5, 0.5, 0.5], ["Hf", "4c", 0.25, 0.25, 0.25], ["Sn", "4d", 0.75, 0.75, 0.75], ["O", "24g", -0.0009, 0.25, 0.25]], "relaxed_in": "r²SCAN", "starting_structure": "a calculated one from the Alexandria database"}, "values": {"mean_charges_e": {"Ba": 1.58, "Ca": 1.67, "Hf": 2.69, "Sn": 2.6, "O": -1.42}, "mean_basin_volumes_Å3": {"Ba": 21.4, "Ca": 13.9, "Hf": 9.5, "Sn": 9.3, "O": 14.0}}, "ground_state": {"method": "r²SCAN", "program": "our DFT code", "energy_above_hull_meV_per_atom": 90, "magnetic_order": "none"}, "run_times": {"this_property": ["Our DFT code, r²SCAN single point with Bader charges (10 atoms, 7×7×7 k-mesh): 10 s on 4 vCPUs (AMD EPYC)."]}}